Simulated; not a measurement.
{"formula": "USb2O6", "space_group": "C2/m", "property": "electronic permittivity and Born charges", "method": {"name": "HSE06 perturbation theory, with the ions held, on the structure from r²SCAN+rVV10", "program": "dft", "known_error": "In our tests of HSE06 on 19 crystals without moments, the electronic permittivity was typically 2% from the measured one, and at worst 35% too low, but no tested crystal had Pa or a heavier actinide."}, "notes": ["The indices and the reflectance, at normal incidence, hold well below the gap and above the vibrations, and the polarisability is by Clausius and Mossotti's relation. A single permittivity is a mean over directions, and the single index and the reflectance follow from the mean electronic permittivity. The principal indices are listed lowest first, and the birefringence is their spread.", "Tensors have x along a and y in the plane of a and b, and a Born tensor is that of the atom at its site's listed position, with a row for each direction of the field. An element's sites are numbered in the structure's order.", "The structure's stability wasn't tested in HSE06.", "The values leave out spin–orbit coupling.", "The remaining notes are on the crystal's structure and ground state.", "Where empty 5f levels set the gap, that in r²SCAN+rVV10 can be far narrower than a hybrid functional's, and we haven't tested it against measurement.", "With spin–orbit coupling a gap in r²SCAN+rVV10 is usually too narrow, so it needn't be nearer the real one than the gap without."], "caution": "Some of these results are doubtful; see the notes after them.", "values": {"electronic_permittivity": 4.73, "refractive_index": 2.18, "principal_refractive_indices": [2.087, 2.174, 2.264], "birefringence": 0.177, "reflectance_below_the_gap": 0.137, "electronic_polarisability_Å3_per_formula_unit": 17.5, "electronic_permittivity_tensor": [[4.67, 0, 0.13], [0, 5.12, 0], [0.13, 0, 4.41]], "born_charges_e": [{"site": "U", "mean": 6.23, "tensor": [[5.83, 0, 1.27], [0, 6.54, 0], [1.02, 0, 6.31]]}, {"site": "Sb", "mean": 3.96, "tensor": [[3.65, 0, 0.26], [0, 4.72, 0], [0.21, 0, 3.52]]}, {"site": "O1", "mean": -1.96, "tensor": [[-1.55, 0, -1.43], [0, -1.05, 0], [-1.12, 0, -3.27]]}, {"site": "O2", "mean": -2.65, "tensor": [[-1.81, 0, -0.64], [0, -3.81, 0], [-0.3, 0, -2.32]]}, {"site": "O3", "mean": -2.47, "tensor": [[-3.2, 0, 1.18], [0, -3.13, 0], [0.7, 0, -1.08]]}]}, "structure": {"cell": {"a": 13.542, "b": 3.975, "c": 5.054, "beta": 103.96}, "sites": [["U", "2a", 0, 0, 0], ["Sb", "4i", 0.3085, 0, 0.2646], ["O", "4i", 0.0837, 0, 0.3402], ["O", "4i", 0.1962, 0, 0.9039], ["O", "4i", 0.4321, 0, 0.1277]], "relaxed_in": "r²SCAN+rVV10", "starting_structure": "a measured one from the Crystallography Open Database"}, "ground_state": {"method": "r²SCAN+rVV10", "program": "dft", "energy_above_hull_meV_per_atom": 7, "magnetic_order": "none"}, "notes_on_the_results": {"notes": ["Light that passes straight through the layers has indices of 2.161 and 2.264, which differ by 0.103.", "Where the gap without exact exchange is narrow or closed, as it is here, HSE06's electronic permittivity can be far off."]}, "run_times": {"this_property": ["HSE06 single point (9 atoms, 72 k-points): 63 s on 16 vCPUs (AMD EPYC).", "HSE06 DFPT permittivity and Born charges with their ground state (9 atoms, 72 k-points): 13 min on 16 vCPUs (AMD EPYC).", "Together these used 3.8 vCPU-hours."]}}